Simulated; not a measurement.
{"formula": "Cs5P5Se12", "space_group": "P-4", "property": "relaxed structure and ground state", "method": {"name": "MS2", "program": "VASP 6.6.1", "in_general": "The crystal is relaxed with density functional theory in VASP, a plane-wave PAW code, using MS2, a meta-GGA functional, with spin. DFT starts from a learned potential's guess (PET-MAD or PET-OMat) where that lies near the starting structure, and from the starting structure too where the guess goes far. A few collinear magnetic orders are tried wherever a moment survives, and the relaxation keeps the starting symmetry unless such an order lowers it. All this is at 0 K, for perfectly ordered crystals, without zero-point energy, spin–orbit coupling, a Hubbard U or long-range dispersion forces. VASP gives the energies, forces and stresses, and our own optimiser moves the atoms and the cell, with the stress corrected for the finite cutoff. In our tests, runs on one structure settled in states up to 0.17 eV per atom apart, and volumes were up to 8% too small."}, "structure": {"cell": {"a": 14.205, "c": 7.638}, "sites": [["Cs", "2e", 0, 0, 0.2476], ["Cs", "4h", 0.0342, 0.3207, 0.2536], ["Cs", "4h", 0.306, 0.3466, 0.7201], ["P", "2g", 0, 0.5, 0.7417], ["P", "4h", 0.1108, 0.7416, 0.7457], ["P", "4h", 0.196, 0.609, 0.7297], ["Se", "4h", 0.0338, 0.3169, 0.747], ["Se", "4h", 0.1236, 0.5203, 0.9386], ["Se", "4h", 0.1451, 0.822, 0.5122], ["Se", "4h", 0.1459, 0.8127, 0.9881], ["Se", "4h", 0.1663, 0.5415, 0.4819], ["Se", "4h", 0.3408, 0.6284, 0.7944]], "relaxed_in": "MS2", "starting_structure": "a measured one from the Crystallography Open Database", "before_relaxation": {"space_group": "P-4", "cell": {"a": 13.968, "c": 7.546}, "sites": [["Cs", "2e", 0, 0, 0.2477], ["Cs", "4h", 0.0355, 0.324, 0.2544], ["Cs", "4h", 0.3124, 0.3453, 0.7288], ["P", "2g", 0, 0.5, 0.754], ["P", "4h", 0.1125, 0.7436, 0.7463], ["P", "4h", 0.1994, 0.6076, 0.7322], ["Se", "4h", 0.0355, 0.3129, 0.7479], ["Se", "4h", 0.1275, 0.5222, 0.9526], ["Se", "4h", 0.1473, 0.822, 0.5089], ["Se", "4h", 0.1492, 0.8144, 0.991], ["Se", "4h", 0.1651, 0.5356, 0.4867], ["Se", "4h", 0.3466, 0.6302, 0.7868]]}}, "values": {"volume_Å3_per_atom": 35.03, "density_g_per_cm3": 3.81, "formation_energy_eV_per_atom": -0.671, "band_gap_eV": 1.95, "least_direct_gap_eV": 2.1, "magnetic_order": "none"}, "measured": ["Measured at 292 K: a = 13.968 Å and c = 7.546 Å (Chung et al., Chemical Communications, 2007; COD 7102351). The relaxed volume is 4.7% larger. In the measured cell, the relaxed fractional coordinates put every atom within 0.13 Å of its measured place."], "notes_on_the_results": {"notes": ["Relaxed Cs₅P₅Se₁₂: space group P-4, 44 atoms in the primitive cell, 35.03 Å³ per atom, 3.81 g/cm³", "Neighbours: Cs1 has 8 Se at 3.74 to 3.91 Å, 2 Cs at 3.78 and 3.86 Å and 2 P at 3.99 Å [2 more Se at 4.53 Å]. Cs2 has 10 Se at 3.69 to 4.05 Å [1 more Se at 4.81 Å]. Cs3 has 9 Se at 3.69 to 4.07 Å [1 more Se at 4.79 Å]. P1 has 4 Se (2 at 2.33 and 2 at 2.65 Å, the nearest two 100° apart). P2 has 3 Se (2 at 2.17 and 1 at 2.22 Å), 1 P at 2.24 Å and 1 Cs at 3.99 Å. P3 has 3 Se (1 at 2.13, 1 at 2.16 and 1 at 2.28 Å) and 1 P at 2.24 Å. Se1 has 2 P at 2.22 and 2.65 Å (102° apart) and 3 Cs (1 at 3.77, 1 at 3.87 and 1 at 3.90 Å). Se2 has 2 P at 2.28 and 2.33 Å (88° apart) and 3 Cs (1 at 3.93, 1 at 3.95 and 1 at 3.99 Å). Se3 and Se4 have 1 P at 2.17 Å and 5 Cs at 3.69 to 3.99 Å. Se5 has 1 P at 2.16 Å and 4 Cs at 3.69 to 4.05 Å. Se6 has 1 P at 2.13 Å and 3 Cs (1 at 3.82, 1 at 4.04 and 1 at 4.07 Å).", "Formation energy: −0.671 eV per atom, from bcc Cs (space group Im-3m), black P (space group Cmce; measured enthalpies usually start from red P or else from white P, which lies higher) and trigonal Se (space group P3_121).", "Magnetism: no moments survive from a start with parallel spins.", "Band gap (MS2): 1.95 eV, indirect, from Γ to M. The least direct gap is 2.10 eV, at M."]}, "run_times": {"this_calculation": ["The learned potential PET-MAD, first guess at the structure, which DFT may not use (44 atoms): 14 s on 4 vCPUs (AMD EPYC).", "VASP, MS2 single point (44 atoms, 4 k-points, spin-polarised, light settings): 14 min on 16 vCPUs (Intel Xeon).", "The learned potential PET-OMat, finite-difference Hessian to precondition DFT's relaxation, 3 runs (44 atoms): 12 to 13 s each on 4 vCPUs, summing to 37 s.", "VASP, MS2 relaxation, 3 runs (44 atoms): from 19 min (4 k-points, 3 steps) to 27 min (16 k-points, 3 steps) on 16 vCPUs (AMD EPYC), summing to 70 min.", "VASP, MS2 single point with band energies (44 atoms, 8 k-points, bands at 17 k-points): 34 min on 16 vCPUs (Intel Xeon).", "Together these used 32 vCPU-hours."]}}